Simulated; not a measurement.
{"formula": "MnPd3Zn12", "space_group": "P4/mmm", "property": "magnetocrystalline anisotropy and orbital moments", "method": {"name": "r²SCAN with spin–orbit coupling, in the projected form, by second variation, summed by tetrahedra", "program": "dft", "known_error": "On 20 ferromagnetic metals in our tests, given their measured structures and orders, it had the measured easy direction for 16 and the anisotropy constant within a factor of two for 10, but another order can reverse its sign. r²SCAN has no unique form for spins that can tilt. On 60 random magnets with small cells, in the DFT code but with smearing, older PAW data and coarser k-meshes, the spin–orbit part in its multicollinear form, which we trust less, differed from the projected form's by a median of 21%, and had the other sign for 6. In the projected form, second variation came within 10% of self-consistent runs for 56 of the 58 of those that had both."}, "notes": ["The anisotropy is for 0 K, and includes the dipolar energy. We haven't tested the orbital moments against measurements.", "An element's sites are numbered as they come in the structure.", "The remaining notes are on the crystal's structure and ground state.", "r²SCAN can give a metal moments that are too large, or that the real one lacks, and can choose the wrong order."], "values": {"anisotropy_constant_MJ_per_m3": 0.062, "anisotropy_energy_meV_per_magnetic_atom": 0.086, "easy_axis": "c", "direction_is_clear_of_the_k_point_error": true, "spin_magnetisation_T": 0.18, "orbital_moments_μB": {"spins along c": {"Mn": 0.015, "Pd1": 0.002, "Pd2": 0.003}, "spins along a": {"Mn": 0.011, "Pd1": 0.004, "Pd2": 0.004}}}, "structure": {"cell": {"a": 3.819, "c": 15.213}, "sites": [["Mn", "1a", 0, 0, 0], ["Pd", "1b", 0, 0, 0.5], ["Pd", "2g", 0, 0, 0.2473], ["Zn", "1c", 0.5, 0.5, 0], ["Zn", "1d", 0.5, 0.5, 0.5], ["Zn", "2h", 0.5, 0.5, 0.2521], ["Zn", "4i", 0, 0.5, 0.1241], ["Zn", "4i", 0, 0.5, 0.3748]], "relaxed_in": "r²SCAN", "starting_structure": "a calculated one from the Alexandria database"}, "ground_state": {"method": "r²SCAN", "program": "dft", "energy_above_hull_meV_per_atom": 20, "magnetic_order": "ferromagnetic"}, "notes_on_the_results": {"notes": ["Spin–orbit coupling is added to the collinear state by second variation. In r²SCAN the spin moments within atomic spheres are Mn 3.60, Pd1 −0.03, Zn1 −0.06, Zn4 −0.03 μB.", "The easy axis is c. Spins at right angles to it, along a, cost 0.086 meV per magnetic atom more, so K = 0.062 MJ/m³, to within about 0.008 from the k-points and how they are summed.", "In meV per magnetic atom, the energy along a less that along c is made of +0.130 from spin–orbit coupling in second variation with smearing, +0.011 from removing the smearing and −0.056 from the dipolar fields between the atoms (without a sample's shape). Half the change in each element's spin–orbit energy is Mn +0.077, Pd +0.053, Zn +0.001. That splits what two elements cause together equally between them, and would add up to the first part if second order were exact.", "Orbital moments are means over a site's atoms, projected on orthogonalised (Löwdin) atomic orbitals, in second variation, and positive where parallel to the atom's spin.", "The anisotropy field 2|K|/M would be 0.88 T and the hardness 1.58, but no field, magnetic hardness or energy product is given as a value where μ₀M is under 0.2 T.", "The dipolar part is summed over the spin density of the run without spin–orbit coupling. It leaves out each atom's field on itself, taking an atom to be all the points that lie nearest to it. With touching spheres as the atoms, it would be −0.055 meV per magnetic atom, in place of −0.056.", "In its projected form, r²SCAN sees the spin density only along the direction that is being tested, so a tilt of the spins away from that direction has no exchange field.", "The finest k-mesh has 1,600 points. The directions' energies are summed on it by tetrahedra, which have no smearing but converge more slowly with the k-mesh. The density, the spin and orbital moments and the elements' shares have a Gaussian smearing of 0.1 eV. The PAW data and the cutoff, of 528 eV, are the defaults of the DFT code."]}, "run_times": {"this_property": ["r²SCAN single point (16 atoms, 200 k-points, spin-polarised): 98 s on 4 vCPUs (Intel Xeon).", "NumPy and SciPy, dipolar sum over the spin density: 26 s on 4 vCPUs (Intel Xeon).", "r²SCAN single point with force-theorem magnetic anisotropy, continued from the converged state (16 atoms, 200 k-points, 1,600-point k-mesh for the non-self-consistent bands, spin-polarised): 13 min on 4 vCPUs (Intel Xeon).", "Together these used 62 vCPU-minutes."]}}